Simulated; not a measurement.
{"material": "amorphous Si₅₅Ta₂₅Sc₂₀ oxynitride with 29% N", "family": "silicate, aluminate and oxynitride glasses", "design": {"Al": 0, "Mg": 0, "Sr": 0, "La": 0, "Y": 0, "Sc": 20, "Ta": 25, "Ti": 0, "nitrogen": 29}, "nominal_atomic_percent": {"Si": 19.87, "Ta": 9.03, "Sc": 7.22, "O": 45.35, "N": 18.52}, "method": "A learned potential (a NEP fitted to r²SCAN) cooled 16 melts of about 400 atoms from 3852 K at 7 K/ps in LAMMPS. Anions were kept from pairing in the melts, and any percentage of N in the name is of the anions. The densities and neighbours are the potential's, at 300 K, over the 16 that stayed amorphous. The mean coordination counts the anions around a cation, which lie within 2.75 Å of Sc, 2.1 Å of Si and 2.6 Å of Ta, or 0.1 Å more for nitrogen. The neighbours are counted in the same way. The rest are means over small cells, which the potential quenched faster. r²SCAN in the DFT code relaxed the atoms without spin, in a cell whose volume the potential had set, and HSE06 was run on the result. A gap lies between a cell's highest filled and lowest empty levels at Γ, so tail and defect states count. The formation energy is from the elements' crystals and O₂ and N₂ molecules, with no correction. The quench is many orders of magnitude faster than any real melt's, and the glass has no hydrogen or pores, so a deposited film may be denser or lighter. This composition may crystallise, unmix or lose nitrogen when it is really melted.", "check_against_measurements": {"summary": "This method's density was compared with 56 measurements on bulk silicate, aluminate and oxynitride glasses, of which 23 were new after the potential's last refit. It was 4% low on average and 11% low at worst, in the only glass with Ta, and a change between two glasses was off by 3.7% (root mean square). Only one glass had Ti, and every one with nitrogen also had Mg, Sr, Sc, Y or La. The number density is the same quantity over the known mean mass, so it has the same errors. No deposited film was compared, and nor was any gap, formation energy or coordination number.", "properties": {"density": {"bar": "met", "least_change_taken_as_resolved": "8%"}, "number density": {"bar": "met", "least_change_taken_as_resolved": "8%"}}}, "density_g_per_cm3": {"mean": 4.326, "standard_error": 0.02}, "atoms_per_nm3": {"mean": 74.414, "standard_error": 0.331}, "mean_coordination": {"mean": 4.638, "standard_error": 0.012}, "formation_energy_ev_per_atom": {"mean": -2.441, "standard_error": 0.006}, "r2scan_gap_ev": {"mean": 2.518, "standard_error": 0.125}, "hse06_gap_ev": {"mean": 3.411, "standard_error": 0.123}, "each_glass_density_g_per_cm3": [4.374, 4.264, 4.308, 4.32, 4.221, 4.239, 4.404, 4.334, 4.356, 4.451, 4.32, 4.329, 4.439, 4.424, 4.208, 4.222], "neighbours": {"Sc": {"O": {"number": 4.374, "distance_angstrom": 2.161}, "N": {"number": 1.251, "distance_angstrom": 2.268}}, "Si": {"O": {"number": 2.577, "distance_angstrom": 1.64}, "N": {"number": 1.427, "distance_angstrom": 1.724}}, "Ta": {"O": {"number": 3.069, "distance_angstrom": 2.009}, "N": {"number": 2.178, "distance_angstrom": 2.026}}}, "small_cells": {"asked": 6, "relaxed": 6, "with_hse06": 6, "whose_relaxation_ended_early": 0, "with_crystalline_order": 0}, "run_times": ["a learned potential's quench at 7 K/ps in LAMMPS, 4 melts to a run, 4 runs (399 to 401 atoms): 3,858 to 4,251 s each on 4 vCPUs (AMD EPYC).", "a learned potential's quench of 6 small cells in LAMMPS (80 atoms): 247 s on 4 vCPUs (AMD EPYC).", "r²SCAN relaxation, 6 runs (80 to 81 atoms): 57 to 161 s each on 16 vCPUs (AMD EPYC).", "r²SCAN single point, 6 runs (80 to 81 atoms): 6 to 12 s each on 16 vCPUs (AMD EPYC).", "HSE06 single point, 6 runs (80 to 81 atoms): 14 to 24 s each on 16 vCPUs (AMD EPYC)."]}